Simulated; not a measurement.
{"formula": "Rb2CeCl8", "space_group": "C2/m", "property": "effective masses", "method": {"name": "r²SCAN+rVV10 without spin–orbit coupling or phonons, as the bare bands' conductivity masses, averaged over each edge's carriers at 300 K", "program": "The DFT code and BoltzTraP2 26.3.1"}, "notes": ["A carrier's mass is the harmonic mean over directions.", "The distance to the next band is the least at one k-point, among the states within 0.1 eV of the edge.", "A density-of-states mass gives the effective density of states at 300 K, and can lie under the conductivity mass where a band isn't parabolic.", "Values are capped at 50 mₑ. A heavier mass is only rough, and the interpolation's noise can make it far too light.", "Coordinates of k are in the reciprocal axes of the conventional cell.", "The remaining notes are on the crystal's structure and ground state.", "The gap of a halide in r²SCAN+rVV10 is typically 25 to 35% too narrow, by our tests."], "caution": "Some of these results are doubtful; see the notes after them.", "structure": {"cell": {"a": 10.148, "b": 9.109, "c": 8.286, "beta": 111.77}, "sites": [["Rb", "4i", 0.2334, 0, 0.6225], ["Ce", "2a", 0, 0, 0], ["Cl", "4i", 0.2629, 0, 0.0168], ["Cl", "4i", 0.4281, 0, 0.3738], ["Cl", "8j", 0.0647, 0.1919, 0.2566]], "relaxed_in": "r²SCAN+rVV10", "starting_structure": "a calculated one from the Alexandria database"}, "values": {"electron_mass_mₑ": "over 50", "electron_masses_by_direction_mₑ": {"at 3° from [101]": "over 50", "along b": "over 50", "at 16° from [10−1]": "over 50"}, "electron_density_of_states_mass_mₑ": 35, "effective_density_of_conduction_states_at_300_K_per_cm3": 5.3e+21, "conduction_bottom_at": "zone-boundary point k = (1, 0, 0)", "distance_to_the_next_conduction_band_eV": 0.16, "hole_mass_mₑ": 4.7, "hole_masses_by_direction_mₑ": {"along b": 3.1, "at 2° from the normal to the bc plane": 4.0, "at 2° from c": 14}, "hole_density_of_states_mass_mₑ": 4.6, "effective_density_of_valence_states_at_300_K_per_cm3": 2.5e+20, "valence_top_at": "zone-boundary point k = (0, 0, 0.5)", "distance_to_the_next_valence_band_eV": 0.13}, "ground_state": {"method": "r²SCAN+rVV10", "program": "dft", "energy_above_hull_meV_per_atom": 50, "magnetic_order": "none"}, "notes_on_the_results": {"notes": ["The conduction band comes within 0.02 eV of its bottom at the zone-boundary point k = (0, 0, 0.5) too.", "Electrons, whose edge lies at the zone-boundary point k = (1, 0, 0): 5000 mₑ at 3° from [101], 38000 along b and 65000 at 16° from [10−1], with a harmonic mean of 12000. Their band comes within 0.02 eV of that edge at the zone-boundary point k = (0, 0, 0.5), where the gap counts as direct. Their density-of-states mass, with all bands and valleys, is 35.3 mₑ. At the edge's own wavevector, the next band lies 0.16 eV higher. Among the states within 0.1 eV of the edge, that vertical distance is no smaller.", "With spin–orbit coupling the conduction bottom is at Γ, so the electrons' masses may differ from these.", "The gap of these bands, 1.47 eV, is well under HSE06's with spin–orbit coupling, 2.82, so their edges may be other states than the real ones, or have other shapes.", "The conduction band may be cerium's 4f, which r²SCAN misplaces.", "The remaining notes are on the crystal's structure and ground state.", "The crystal's relaxation moved far from the starting structure."], "on_the_method": {"known_error": "We have no test on bands as narrow as its electrons' and holes', whose masses depend strongly on the functional, and whose real carriers often hop as small polarons."}}, "run_times": {"this_property": ["r²SCAN+rVV10 single point with band energies, 4 runs (11 atoms, 32 k-points): from 11 s (bands at 246 k-points) to 27 s (bands at 320 k-points) on 16 vCPUs, summing to 84 s.", "BoltzTraP2, band interpolation and Boltzmann transport (11 atoms, 10 bands, 257 irreducible k-points): 7 s on 4 vCPUs (AMD EPYC).", "Together these used 23 vCPU-minutes."]}}